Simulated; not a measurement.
{"formula": "YPt", "space_group": "Pnma", "property": "a structure, formation energy and energy above competing phases from up to four learned potentials", "method": {"name": "a look by learned potentials, starting from the crystal as relaxed in r²SCAN", "program": "UPET 0.3.1; MACE 0.3.16; ASE 3.30", "run_in": "the learned potential PET-MAD", "as_run": ["Learned potentials relaxed the crystal again, with its symmetry kept, so the structure and all values here come from their relaxations and not from DFT's. They give no moments and no gap. This is PET-MAD's structure."], "in_general": "Up to four learned potentials, and not DFT, relax the crystal, its elements and its likeliest competing phases: PET-MAD 1.6 and PET-OMATPES, which learned r²SCAN, and PET-OMat and MACE-MPA-0, which learned PBE. The first that suits it gives the values. None has dispersion or tells magnetic orders apart. For nine in ten dense, nonmagnetic crystals, volume was within 1% of r²SCAN's, and energy above competing phases within 25 meV per atom. ASE relaxes each structure, and our own scripts compare their energies. A gas is taken as a solid, with a fixed correction to r²SCAN's gas in the potentials that learned that functional."}, "notes": ["potential | learned from | space group | volume (Å³ per atom) | formation energy (eV per atom) | height above the lowest mixture (meV per atom) | height above the formula's lowest other listed structure (meV per atom)", "Fixed settings of the potentials' relaxations of a crystal and its competing phases, unless a run says otherwise: BFGS moves the atoms and the cell together, in steps of up to 0.15 Å, until the forces are under 0.003 eV/Å or ten energies in a row lie within 0.04 meV per atom. It stops after 300 steps, or fewer in a cell of over 20 atoms, and has then settled only if its energy moved by under 2 meV per atom in the last fifth of those steps."], "values": {"volume_in_a_learned_potential_at_its_own_relaxed_structure_in_Å³_per_atom": 22.04, "formation_energy_in_a_learned_potential_at_its_own_relaxed_structures_in_eV_per_atom": -1.36, "energy_above_competing_phases_in_a_learned_potential_at_its_own_relaxed_structures_in_meV_per_atom": 5}, "structure": {"cell": {"a": 7.079, "b": 4.489, "c": 5.555}, "sites": [["Y", "4c", 0.1823, 0.25, 0.1405], ["Pt", "4c", 0.0433, 0.25, 0.6535]], "relaxed_in": "r²SCAN", "starting_structure": "a calculated one from the Materials Project"}, "notes_on_the_results": {"notes": ["Learned potentials relaxed the crystal again, with its symmetry kept, so the structure and all values here come from their relaxations and not from DFT's. They give no moments and no gap. This is PET-MAD's structure.", "Relaxed YPt: space group Pnma, 8 atoms in the primitive cell, 22.04 Å³ per atom, 10.70 g/cm³", "{\"group\": \"Pnma\", \"cell\": {\"a\": 7.086, \"b\": 4.46, \"c\": 5.579}, \"sites\": [[\"Y\", \"4c\", 0.1845, 0.25, 0.1433], [\"Pt\", \"4c\", 0.0416, 0.25, 0.6575]]}", "Neighbours: Y has 7 Pt (1 at 2.89, 4 at 2.96 and 2 at 3.04 Å) and 8 Y (4 at 3.69, 2 at 3.74 and 2 at 3.79 Å). Pt has 7 Y (1 at 2.89, 4 at 2.96 and 2 at 3.04 Å) and 2 Pt at 2.90 Å.", "PET-MAD | r²SCAN | Pnma | 22.04 | −1.360 | −89 | 5", "PET-OMATPES | r²SCAN | Pnma | 22.08 | −1.374 | −90 | −1", "PET-OMat | PBE | Pnma | 22.34 | −1.261 | −78 | −1", "MACE-MPA-0 | PBE | Pnma | 22.45 | −1.261 | −89 | 2", "Each potential's energies are on its own scale. It relaxed the elements too, and the listed phases that were likeliest to compete: 2 compounds of other formulas and one other structure of this formula. In PET-MAD the energy above these competing phases is 5 meV per atom, which is the height above the lowest other listed structure.", "In each potential, the lowest mixture is 56% Y₅Pt₄ (from the Materials Project, space group Pnma) and 44% Y₃Pt₄ (structure by analogy, space group R-3), by atoms. In each potential, the formula's lowest other listed structure is YPt (structure by analogy, space group Cmcm).", "Relaxing the crystal took 14 steps in PET-MAD, 15 steps in PET-OMATPES (from PET-MAD's result), 12 steps in PET-OMat and 17 steps in MACE-MPA-0."]}, "run_times": {"this_calculation": ["The learned potentials MACE-MPA-0, PET-MAD, PET-OMat and PET-OMATPES, relaxation in each, 8 runs: from 16 s (8 atoms) to 47 s (36 atoms) on 4 vCPUs (AMD EPYC), summing to 3.6 min."]}}